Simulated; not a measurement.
{"formula": "NaSrHoBr6", "space_group": "P-31c", "property": "orbital make-up of the electronic states", "method": {"name": "r²SCAN+rVV10, with Löwdin's projections of the states", "program": "our DFT code", "known_error": "In our tests on 61 crystals, our DFT code and VASP agreed within 0.05 eV on a centre and 1 point on a share nine times in ten, but another choice of orbitals often changes a share by 10 to 60% of itself, and typically moves a centre by 0.1 eV, or by 0.3 for an early metal's d and 0.7 for a metal's p."}, "notes": ["Our DFT code projects the states on free atoms' orbitals, made orthogonal by Löwdin's method, and our own script averages over energy, so counts and shares are approximate.", "A shell's centre is the mean energy of the middle 80% of its filled states, over all its element's atoms, and its marks are the means around their 10% and 90% points. Its count includes its share of the bonds, so a formally empty shell has one too.", "Energies are from the valence-band top, and states are counted down to −17 eV. A shell may have gaps between its marks, so its centre is a mean and needn't be a level. Weight in a distant band can pull a mark far out, and the centre too.", "The shares of the highest filled and the lowest empty state are means over any states that are degenerate with them. Those within 0.3 eV can differ, since a flatter band nearby can outweigh that state.", "The rest of the states lies in shells that aren't named, such as most elements' outer s, or in no orbital, as between the atoms. Most metals' empty p shells aren't projected on, so their neighbours' counts and shares take in part of that weight.", "The empty d shell of Sr is projected on for the shares, and not for the counts.", "The d shells of Sr and Ho are wide enough to take in part of the neighbours' states, so their weight in the filled states can be too high.", "These states are calculated without spin–orbit coupling, which would split Br 4p.", "The remaining notes are on the crystal's structure and ground state.", "Ho is calculated as trivalent, with its 4f electrons held in the core, so their moment and levels are left out. Its PAW file is pslibrary's, regenerated with an added f projector that was set by agreement with VASP.", "The gap in r²SCAN+rVV10 is usually too narrow, but the 4f levels that are left out, above all Pr's and Tb's, can really lie inside a wide gap, and make the real one narrower still."], "values": {"filled_shells": {"Ho 5d": {"electrons_per_atom": 1.7, "centre_eV": null, "lower_mark_eV": null, "upper_mark_eV": -1.2}, "Br 4p": {"electrons_per_atom": 5.6, "centre_eV": -1.29, "lower_mark_eV": -2.3, "upper_mark_eV": -0.4}}, "shares_within_0.3_eV_of_the_valence_band_top_percent": {"Br 4p": 98, "Sr 4d": 1, "Ho 5d": 1, "the rest": 1}, "shares_within_0.3_eV_of_the_conduction_band_bottom_percent": {"Ho 5d": 70, "Sr 4d": 11, "Br 4p": 10, "the rest": 10}, "shares_of_the_highest_filled_state_percent": {"Br 4p": 99, "the rest": 1}, "shares_of_the_lowest_empty_state_percent": {"Ho 5d": 63, "Sr 4d": 16, "Br 4p": 8, "the rest": 13}}, "structure": {"cell": {"a": 7.382, "c": 12.635}, "sites": [["Na", "2b", 0, 0, 0], ["Sr", "2c", "1/3", "2/3", 0.25], ["Ho", "2d", "2/3", "1/3", 0.25], ["Br", "12i", 0.0266, 0.3572, 0.6238]], "relaxed_in": "r²SCAN+rVV10", "starting_structure": "a calculated one from the Alexandria database"}, "ground_state": {"method": "r²SCAN+rVV10", "program": "our DFT code", "energy_above_hull_meV_per_atom": 23, "magnetic_order_without_4f_moments": "none"}, "notes_on_the_results": {"notes": ["Part of Ho 5d lies far down, among the s bands, which pull its lower mark down to −13.4 eV, and can pull its centre too, which comes out at −3.01 eV, so neither is given as a value."]}, "run_times": {"this_property": ["Our DFT code, r²SCAN+rVV10 single point with density of states, 2 runs (18 atoms, 48 k-points, 405-point k-mesh for the density of states): 31 to 45 s each on 16 vCPUs (Intel Xeon).", "Of these, the runs added for the analysis of the shells (methods run: r²SCAN+rVV10) used 12 vCPU-minutes.", "Of these, the runs added for the analysis of the band edges (methods run: r²SCAN+rVV10) used 8.3 vCPU-minutes.", "A calculation may also rest on runs that weren't added for it."]}}